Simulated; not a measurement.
{"formula": "InSiSe3", "space_group": "C2/m", "property": "point defect", "of": {"defect": "P on Se's site", "site": ["Se", "4i", 0.3118, 0, 0.3888]}, "method": {"name": "HSE06 supercell at one k-point, with the atoms held where r²SCAN+rVV10 left them after a search in PBEsol, and corrected for its size", "program": "VASP 6.6.1, with our DFT code for the band gap and the permittivities, and pydefect 0.10.1 for the correction"}, "notes": ["Only the nearest neighbours are listed, so longer bonds may be left out."], "caution": "Some of these results are doubtful; see the notes after them.", "values": {"host_band_gap_eV": 1.25}, "structure": {"cell": {"a": 13.063, "b": 3.724, "c": 10.424, "beta": 91.78}, "sites": [["In", "4i", 0.0912, 0, 0.4362], ["Si", "4i", 0.403, 0, 0.2054], ["Se", "4i", 0.1432, 0, 0.9197], ["Se", "4i", 0.3118, 0, 0.3888], ["Se", "4i", 0.4239, 0, 0.7574]], "relaxed_in": "r²SCAN+rVV10", "starting_structure": "a calculated one from the Alexandria database"}, "ground_state": {"method": "r²SCAN+rVV10", "program": "our DFT code", "energy_above_hull_meV_per_atom": 112, "magnetic_order": "none"}, "notes_on_the_results": {"notes": ["Charges from +1 to −1 were calculated, in a supercell of 50 atoms whose images lie 10.4 Å apart. There, at one mean-value k-point, away from Γ, VASP relaxed eleven defect structures with PBEsol, and then, with r²SCAN+rVV10, the best at each charge that the defect held. A relaxation stops, often at its first step in the second functional, once it is predicted to gain under 4 meV more in the first or 8 meV in the second, and that gain is counted. One that runs out of steps may have up to 50 meV left. The size correction (after Kumagai and Oba) uses a static permittivity of 8.6 to 19.3 by axis. Of three sites it is on the one that is lowest at a charge of −1, by 0.28 and 0.40 eV in PBEsol. Its other charges were started only there, and on another site its levels may differ.", "VASP then ran HSE06 on two of the defect's structures and on the perfect cell, with the atoms held. Those are the states that were stable in r²SCAN or might become so, and the hybrid hasn't tested any other charge. The valence-band top is the perfect cell's highest level, moved by r²SCAN's step from its k-point to the true top, and the gap of 1.3 eV is HSE06's by our DFT code.", "As the Fermi level rises through the gap, the defect's charge seems to go from +1 to −1. (+1/−1) isn't settled: at a charge of 0, the search for a trapped hole found only one that has at most a quarter of its orbital on any one atom, and whose depth this method can't give. Whatever that state's energy, the charges +1 and −1 cross 0.25 eV above the valence-band top and 1.00 eV below the conduction-band bottom, so the acceptor level is at least that deep. The charge of +1 may not be stable at all, since the state at a charge of 0 may lie lower.", "Counting from the valence-band top, the study from r²SCAN+rVV10's energies, in the same gap, has (+1/−1) unsettled at 0.10 eV.", "At a charge of −1, it has 1 Si at 2.21 Å and 3 In at 2.66 Å, where Se had 1 Si at 2.28 Å. At a charge of +1, it has 1 Si at 2.28 Å, 1 Se at 2.35 Å and 1 In at 2.69 Å, where Se had 1 Si at 2.28 Å, and lies 0.7 Å off the site, and one Se atom has moved 0.8 Å towards the defect's site.", "The remaining notes are on the crystal's structure and ground state.", "The crystal lies 112 meV per atom above another structure of this formula, one built by analogy with a form of InSiTe₃, in space group P-31m.", "At its size, the gap in r²SCAN+rVV10 is typically 20 to 40% too narrow, by our tests, and can be under half the real one."], "on_the_method": {"known_error": "Only two deep acceptors' levels were checked, which were 0.06 and 0.13 eV deeper than measured."}}, "run_times": {"this_property": ["Our DFT code, r²SCAN single point, 2 runs (10 atoms): 14 s (40 k-points) and 23 s (160 k-points) on 4 vCPUs (AMD EPYC).", "Our DFT code, r²SCAN single point with band energies (10 atoms, 40 k-points, bands at 100 k-points): 13 s on 16 vCPUs (AMD EPYC).", "Our DFT code, r²SCAN single point with band energies, 2 runs (10 atoms, 40 k-points): 21 s (bands at 54 k-points) and 25 s (bands at 50 k-points) on 4 vCPUs (AMD EPYC).", "Our DFT code, HSE06 single point with band energies (10 atoms, 80 k-points, bands at 4 k-points): 3.2 min on 16 vCPUs (AMD EPYC).", "Our DFT code, r²SCAN single point with band energies (10 atoms, 96 k-points, bands at 4 k-points): 28 s on 4 vCPUs (Intel Xeon).", "Our DFT code, r²SCAN DFPT Γ-point phonons, permittivity and Born charges with their ground state (10 atoms, 96 k-points, further k-points of its own for the field's response): 44 s on 16 vCPUs (AMD EPYC).", "pydefect, finite-size charge corrections, 23 runs: 2 to 3 s each on 4 vCPUs (AMD EPYC), summing to 55 s.", "Its runs, timed or not, include those on the perfect crystal, and the semilocal search for the defect's structures."]}}